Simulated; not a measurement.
{"formula": "BaNiSb2", "space_group": "Fmm2", "property": "Bader charges", "method": {"name": "r²SCAN+rVV10, with Bader's analysis of the density", "program": "our DFT code", "known_error": "In our tests on over 100 crystals, our DFT code's and VASP's mean charges of an element differed by 0.01 e in the median, and by about 0.3 e at most, in perchlorates, where our DFT code's match a calculation with all the electrons."}, "notes": ["Sites are numbered by element in the order of the structure's list, and are given only where an element's atoms differ by 0.05 e or more.", "A Bader charge is not an oxidation state: in a salt it's usually smaller, and in an alloy it also counts how the atoms share the space.", "Our own script averages the atoms' charges, and gives any maximum of the density on a bond between two like atoms of a non-metal or metalloid to those atoms.", "Electrons between the atoms, as in an electride, count as an atom's unless the density has a maximum there.", "The values leave out spin–orbit coupling."], "caution": "The crystal's structure or ground state is in some doubt; see the notes after the results.", "structure": {"cell": {"a": 6.353, "b": 22.624, "c": 6.262}, "sites": [["Ba", "8c", 0, 0.1229, 0], ["Ni", "8b", 0.25, 0.25, 0.2495], ["Sb", "8c", 0, 0.1985, 0.4993], ["Sb", "8d", 0.2263, 0, 0.268]], "relaxed_in": "r²SCAN+rVV10", "starting_structure": "a calculated one from the Alexandria database"}, "values": {"mean_charges_e": {"Ba": 1.26, "Ni": -0.22, "Sb": -0.52}, "charges_of_unlike_sites_e": {"Sb1": -0.46, "Sb2": -0.58}, "mean_basin_volumes_Å3": {"Ba": 27.9, "Ni": 15.7, "Sb": 34.4}}, "ground_state": {"method": "r²SCAN+rVV10", "program": "our DFT code", "energy_above_hull_meV_per_atom": 70, "magnetic_order": "none"}, "notes_on_the_results": {"notes": ["The remaining notes are on the crystal's structure and ground state.", "Another structure of this formula, one built by analogy with a form of BaPdSb₂, in space group Cmcm, lies 62 meV per atom below the crystal."]}, "run_times": {"this_property": ["Our DFT code, r²SCAN+rVV10 single point with Bader charges (8 atoms, 448 k-points): 20 s on 16 vCPUs (Intel Xeon)."]}}